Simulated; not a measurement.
{"formula": "PdCuZn6", "space_group": "C2/m", "property": "orbital make-up of the electronic states", "method": {"name": "r²SCAN, with Löwdin's projections of the states", "program": "our DFT code", "known_error": "In our tests on 61 crystals, our DFT code and VASP agreed within 0.05 eV on a centre and 1 point on a share nine times in ten, but another choice of orbitals often changes a share by 10 to 60% of itself, and typically moves a centre by 0.1 eV, or by 0.3 for an early metal's d and 0.7 for a metal's p."}, "notes": ["Our DFT code projects the states on free atoms' orbitals, made orthogonal by Löwdin's method, and our own script averages over energy, so counts and shares are approximate.", "A shell's centre is the mean energy of the middle 80% of its filled states, over all its element's atoms, and its marks are the means around their 10% and 90% points. Its count includes its share of the bonds, so a formally empty shell has one too.", "In our tests against measurement (in arXiv:1505.05245 and arXiv:2007.11150), r²SCAN put the d states of Zn and Cd 1.6 to 3.2 eV too high.", "Energies are from the Fermi level, and states are counted down to −12 eV, or −17 for Zn 3d. A shell may have gaps between its marks, so its centre is a mean and needn't be a level. Weight in a distant band can pull a mark far out, and the centre too.", "Densities of states are of both spins, and are converged to about 5%, except beside narrow peaks and in dips. Those at the Fermi level are averaged over about 0.1 eV, so beside a steep edge they take in its tail."], "caution": "Some of these results are doubtful; see the notes after them.", "structure": {"cell": {"a": 11.8, "b": 4.321, "c": 4.703, "beta": 112.56}, "sites": [["Pd", "2a", 0, 0, 0], ["Cu", "2d", 0, 0.5, 0.5], ["Zn", "4i", 0.1209, 0, 0.5886], ["Zn", "4i", 0.2522, 0, 0.1767], ["Zn", "4i", 0.3722, 0, 0.8083]], "relaxed_in": "r²SCAN", "starting_structure": "a calculated one from the Alexandria database"}, "values": {"filled_shells": {"Pd 4d": {"electrons_per_atom": 9.6, "centre_eV": -3.35, "lower_mark_eV": -5.4, "upper_mark_eV": -2.0}, "Cu 3d": {"electrons_per_atom": 9.8, "centre_eV": -3.3, "lower_mark_eV": -4.3, "upper_mark_eV": -2.6}, "Zn 3d": {"electrons_per_atom": 10.0, "centre_eV": -7.74, "lower_mark_eV": -8.4, "upper_mark_eV": -7.2}}, "states_at_the_fermi_level_per_eV_per_atom": 0.23, "mean_states_per_eV_per_atom_in_ranges_from_the_fermi_level": {"−1.5 to 0 eV": 0.3, "−0.3 to 0 eV": 0.24, "0 to 0.3 eV": 0.22, "0 to 1.5 eV": 0.2}, "shares_at_the_fermi_level_percent": {"Pd 4d": 7, "Cu 3d": 3, "Zn 3d": 2, "the rest": 87}, "states_at_the_fermi_level_per_eV_per_atom_of_its_element": {"Pd 4d": 0.13, "Cu 3d": 0.062, "Zn 3d": 0.005}}, "ground_state": {"method": "r²SCAN", "program": "our DFT code", "energy_above_hull_meV_per_atom": 72, "magnetic_order": "none"}, "notes_on_the_results": {"notes": ["Within 1.5 eV of the Fermi level the density of states, per eV and atom and averaged over about 0.1 eV, is highest (0.36) at the lower end of that range. Within 1.5 eV of the Fermi level it is lowest (0.18) at +1.30 eV.", "The rest of the states lies in shells that aren't named, such as most elements' outer s, or in no orbital, as between the atoms. At the Fermi level it is so large that the named shells are a poor description. Most metals' empty p shells aren't projected on, so their neighbours' counts and shares take in part of that weight."]}, "run_times": {"this_property": ["Our DFT code, r²SCAN single point with density of states (8 atoms, 648 k-points, 3,840-point k-mesh for the density of states): 45 s on 16 vCPUs (AMD EPYC)."]}}